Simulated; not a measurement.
{"formula": "Co6ZnGa5", "space_group": "Cmmm", "property": "altermagnetism and spin splitting", "method": {"name": "r²SCAN", "program": "dft", "known_error": "Its classing of a given order agreed with a second analysis for all 137 antiferromagnets in our tests, so it is as sure as the calculated order and structure."}, "notes": ["The remaining notes are on the crystal's structure and ground state.", "r²SCAN puts the magnetic metals Cr, Fe and Co too low in energy beside many of their compounds, so one that has been made can seem unstable, most of all where that element is among its competing phases.", "r²SCAN can give a metal moments that are too large, or that the real one lacks, and can choose the wrong order."], "values": {"is_altermagnet": false, "largest_spin_moment_within_a_sphere_μB": 0.87}, "structure": {"cell": {"a": 3.984, "b": 11.957, "c": 5.876}, "sites": [["Co", "4k", 0, 0, 0.2551], ["Co", "8n", 0, 0.3317, 0.2506], ["Zn", "2b", 0.5, 0, 0], ["Ga", "2c", 0.5, 0, 0.5], ["Ga", "4i", 0, 0.1636, 0], ["Ga", "4j", 0, 0.1669, 0.5]], "relaxed_in": "r²SCAN", "starting_structure": "a calculated one from the Alexandria database"}, "ground_state": {"method": "r²SCAN", "program": "dft", "energy_above_hull_meV_per_atom": 4, "magnetic_order": "antiferromagnetic"}, "notes_on_the_results": {"notes": ["In the calculated order, spins are opposed in all of the Co2–Co2 pairs at 2.79 Å and in all of the Co1–Co2 pairs at 2.83 Å. An element's sites are numbered as they come in the structure. The real crystal's pattern can be another.", "It isn't an altermagnet, since a translation takes one spin's atoms to the other's, which makes the two spins' bands the same at every k-point. None of the orders that were searched is one."]}}